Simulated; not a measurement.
{"formula": "BaTm2S4", "space_group": "Pnma", "property": "surface energy and band edges", "of": {"face": "(0 0 1)", "termination": "S, with BaS at 0.80 Å beneath it as cut"}, "method": {"name": "r²SCAN+rVV10 on a slab, with HSE06 for the band edges that are marked so", "program": "our DFT code", "known_error": "In our tests on ten faces, ionisation energies were on average 0.4 eV off in HSE06 and 0.8 in r²SCAN, and up to 1.1 and 1.7 too low (MgO), and seven faces' affinities 0.3 and 0.4 eV off on average, and up to 0.9 and 1.2; the surface energy is untested."}, "notes": ["The band edges are the crystal's own, and leave out the face's states in the gap.", "The cut breaks 12.5 Ba–S (3.25 to 3.33 Å) and 4.2 Tm–S (2.72 Å) bonds per nm², for the two new faces together.", "The band edges leave out the 4f levels of Tm, which may really lie in the gap and set the ionisation energy or the affinity.", "The slab is bare and stoichiometric. A learned potential (PET-OMat) chose its cut and starting positions, from which r²SCAN+rVV10 relaxed it, with its middle held. A reconstruction may have been missed.", "The remaining notes are on the crystal's structure and ground state.", "Tm is calculated as trivalent, with its 4f electrons held in the core, so their moment and levels are left out. Its PAW file is pslibrary's, regenerated with an added f projector that was set by agreement with VASP.", "Tm's empty 4f level may really lie below the conduction band, and narrow the gap.", "The gap in r²SCAN+rVV10 is usually too narrow, unless a real 4f level lies inside it."], "structure": {"cell": {"a": 12.129, "b": 3.967, "c": 14.312}, "sites": [["Ba", "4c", 0.2415, 0.25, 0.1628], ["Tm", "4c", 0.0655, 0.25, 0.3916], ["Tm", "4c", 0.079, 0.25, 0.899], ["S", "4c", 0.0819, 0.25, 0.5764], ["S", "4c", 0.2933, 0.25, 0.8405], ["S", "4c", 0.3771, 0.25, 0.5232], ["S", "4c", 0.4768, 0.25, 0.283]], "relaxed_in": "r²SCAN+rVV10", "starting_structure": "a calculated one from the Materials Project", "slab": {"atoms": 56, "thickness_A": 28.6, "surface_cell": {"a": 3.97, "b": 12.13, "gamma": 90.0}}}, "values": {"surface_energy_J_per_m2": 0.89, "ionisation_energy_eV": 5.76, "electron_affinity_eV": 3.73, "ionisation_energy_hse06_eV": 6.09, "electron_affinity_hse06_eV": 3.51, "gap_at_face_eV": 1.86, "filled_surface_states_above_valence_top_eV": 0.18, "tensile_surface_stress_averaged_over_directions_N_per_m": 0.2, "outer_atoms_move_out_from_slab_middle_A": {"S": -0.09}}, "ground_state": {"method": "r²SCAN+rVV10", "program": "our DFT code", "energy_above_hull_meV_per_atom": 0, "magnetic_order_without_4f_moments": "none"}, "run_times": {"this_property": ["The learned potential PET-OMat, first guess at the structure, which DFT may not use (28 atoms): 14 s on 4 vCPUs (AMD EPYC).", "The learned potential PET-OMat, screening and relaxations of candidate slabs, 3 runs (at most 128 atoms): from 74 s (1 face) to 8.1 min (13 faces) on 16 vCPUs (AMD EPYC), summing to 12 min.", "Our DFT code, r²SCAN+rVV10 relaxation in a fixed cell, 6 runs (cell with vacuum): from 22 s (28 atoms, 10 k-points, 6 steps) to 85 s (84 atoms, 5 k-points, 6 steps) on 16 vCPUs, summing to 5.5 min.", "Our DFT code, r²SCAN+rVV10 single point, 9 runs: from 13 s (28 atoms, 36 k-points) to 2.2 min (84 atoms, 12 k-points, cell with vacuum) on 16 vCPUs, summing to 7.3 min.", "Our DFT code, r²SCAN+rVV10 single point, 4 runs (28 atoms): from 23 s (4 k-points, cell with vacuum) to 52 s (24 k-points) on 4 vCPUs, summing to 2.2 min.", "Our DFT code, r²SCAN+rVV10 single point with band energies, 3 runs (12 k-points, cell with vacuum): from 86 s (56 atoms, bands at 21 k-points) to 3.5 min (84 atoms, bands at 15 k-points) on 16 vCPUs, summing to 6.6 min.", "Our DFT code, r²SCAN+rVV10 single point with band energies (28 atoms, 12 k-points, bands at 1 k-point): 22 s on 4 vCPUs (AMD EPYC).", "Our DFT code, HSE06 single point (28 atoms, 12 k-points): 2.1 min on 32 vCPUs (Intel Xeon).", "Our DFT code, HSE06 single point, 3 runs (4 k-points, cell with vacuum): from 3.5 min (28 atoms) to 23 min (56 atoms) on 16 vCPUs, summing to 31 min.", "Together these used 18 vCPU-hours.", "These runs were for 3 cuts of its faces together."]}}